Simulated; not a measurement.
{"material": "amorphous Al₈₃Sc₁₇ oxynitride with 18% N", "family": "amorphous high-κ oxides", "design": {"base": "Al", "second": "Sc", "second_percent": 17, "third": null, "third_percent": 0, "fourth": null, "fourth_percent": 0, "nitrogen": 18}, "nominal_atomic_percent": {"Al": 34.93, "N": 10.42, "O": 47.49, "Sc": 7.15}, "method": "The learned potential PET-MAD-S 1.6 cooled 6 melts of about 101 atoms (starting temperature 3300 to 3900 K) at 73 to 85 K/ps, with its pressure corrected to DFT's, to 45% of their starting temperature, and then to 300 K in a few ps. r²SCAN+rVV10 then relaxed each glass's atoms and volume at 0 K. Springs kept the hot anions from pairing. So fast a quench leaves more disorder than a real glass has, and the composition may really crystallise or unmix. VASP then calculated the cells in r²SCAN+rVV10 at one k-point, without spin. A cell counts as relaxed if no force is over 0.15 eV/Å. A learned potential proposes how the ions follow a strain or a field, and directions in which it slides are pinned. That can leave one cell's modulus a fifth too high. The moduli are Voigt's averages, an upper bound. Neighbours are counted within 1.32 times the cation's usual distance to its three nearest anions, and their means are over the cations. The mean bond length averages each kind of bond's median. The formation energy is from the elements' crystals and molecules, whose runs had their own cutoff and k-meshes, with no correction. The electrons' responses are plain r²SCAN's. The spectrum is of independent electrons on a finer mesh, with the empty bands raised by HSE06's shift. Tauc's line is fitted where α is 30,000 to 200,000 per cm, and no gap is given where it ends well below the cells' lowest transitions. The index is at 633 nm, from ε∞ in a finite field, with that spectrum's dispersion.", "check_against_measurements": {"summary": "Against measurements on dense films and bulk glasses of oxides and oxynitrides, this method's mean error, and its root-mean-square error in a change, were: density 1% low and 5% (45 cases); Young's modulus 18% low and 21% (29 cases); index 1% high and 3% (34 cases); dielectric constant κ 3% low and 37% (76 cases); Tauc gap 13% low and 23% (31 cases, and 1 with no value). Over amorphous materials of all sorts, they were 1% high and 2% for 50 bond lengths, and 1% high and 13% for 53 coordination numbers. No formation energy or thermal conductivity was compared.", "properties": {"density": {"bar": "met", "least_change_taken_as_resolved": "12%"}, "Young's modulus": {"bar": "missed, with an error in a change of 21% (23% among films), against a bar of 11% and 64% for predicting no change", "least_change_taken_as_resolved": "26%"}, "refractive index": {"bar": "missed, with an error in a change of 4.1% among films, against a bar of 3.5% and 19% for predicting no change", "least_change_taken_as_resolved": "7%"}, "dielectric constant κ": {"bar": "missed, with an error in a change of 37% (45% among films), against a bar of 15% and 90% for predicting no change", "least_change_taken_as_resolved": "57%"}, "Tauc gap": {"bar": "missed, with an error in a change of 23%, against a bar of 9% and 39% for predicting no change", "least_change_taken_as_resolved": "26%"}, "mean bond length": {"bar": "missed, with an error in a change of 2.7% among films, against a bar of 2% and 22% for predicting no change", "least_change_taken_as_resolved": "4%"}, "mean coordination number": {"bar": "missed, with an error in a change of 13% (15% among films), against a bar of 10% and 69% for predicting no change", "least_change_taken_as_resolved": "17%"}}}, "density_g_per_cm3": {"mean": 3.217, "standard_error": 0.047, "cells": 6}, "youngs_modulus_gpa": {"mean": 161.472, "standard_error": 6.749, "cells": 6}, "refractive_index": {"mean": 1.829, "standard_error": 0.011, "cells": 4}, "static_dielectric_constant": {"mean": 10.351, "standard_error": 0.565, "cells": 4}, "tauc_gap_ev": {"mean": 5.004, "standard_error": 0.02, "cells": 4}, "mean_coordination": {"mean": 4.627, "standard_error": 0.052, "cells": 6}, "mean_bond_length_angstrom": {"mean": 1.887, "standard_error": 0.006, "cells": 6}, "formation_energy_ev_per_atom": {"mean": -2.941, "standard_error": 0.011, "cells": 6}, "reuss_lower_bound_on_youngs_modulus_gpa": 152.2, "neighbours": {"Al": {"N": {"number": 1.028, "median_distance_angstrom": 1.864}, "O": {"number": 3.307, "median_distance_angstrom": 1.801}}, "N": {"Al": {"number": 3.46, "median_distance_angstrom": 1.864}, "Sc": {"number": 0.444, "median_distance_angstrom": 2.216}}, "O": {"Al": {"number": 2.434, "median_distance_angstrom": 1.801}, "Sc": {"number": 0.809, "median_distance_angstrom": 2.126}}, "Sc": {"N": {"number": 0.651, "median_distance_angstrom": 2.216}, "O": {"number": 5.419, "median_distance_angstrom": 2.126}}}, "spectrum": {"note": "Near and below the gap it includes the defect states that so fast a quench leaves.", "photon_energy_ev": [4.0, 4.5, 5.0, 5.5, 6.0, 6.5, 7.0, 7.5, 8.0], "epsilon_2": [0.0, 0.007, 0.029, 0.186, 0.437, 0.906, 1.407, 1.953, 2.425]}, "notes_on_the_results": {"remarks": ["HSE06's highest filled and lowest empty levels at Γ, which may be a defect's, lie 4.22, 4.67, 4.26, 4.87 eV apart in the cells. It puts the six levels on each side of the gap 1.20 eV further apart, on average, than r²SCAN does.", "Tauc's line is fitted to the cells' mean r²SCAN spectrum of independent electrons, raised by that much, where α is 30,000 to 200,000 cm⁻¹. α first reaches 10,000 cm⁻¹ at 5.30 eV and 100,000 cm⁻¹ at 6.35 eV.", "The cells' own indices are 1.818, 1.804, 1.850, 1.842, and those cells' mean density is 3.199 g/cm³."]}, "run_times": ["melt and quench on the learned potential PET-MAD-S 1.6 (with VASP's single points, to correct its pressure), 6 runs (100 to 102 atoms): 5,392 to 9,258 s each on 4 vCPUs (AMD EPYC).", "r²SCAN+rVV10 relaxation in VASP, 6 runs (100 to 102 atoms): 224 to 802 s each on 16 vCPUs (AMD EPYC, Intel Xeon).", "r²SCAN response to a field in VASP, 4 runs (100 to 102 atoms): 989 to 1,575 s each on 16 vCPUs (AMD EPYC).", "r²SCAN+rVV10 force constants in VASP, 4 runs (100 to 102 atoms): 423 to 850 s each on 16 vCPUs (AMD EPYC, Intel Xeon).", "r²SCAN+rVV10 elastic constants in VASP, 6 runs (100 to 102 atoms): 674 to 1,337 s each on 16 vCPUs (AMD EPYC).", "HSE06 levels in VASP, 4 runs (100 to 102 atoms): 120 to 250 s each on 16 vCPUs (AMD EPYC, Intel Xeon).", "r²SCAN optical spectrum in VASP, 4 runs (100 to 102 atoms): 521 to 801 s each on 16 vCPUs (AMD EPYC)."]}